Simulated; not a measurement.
{"formula": "Ta2W3Mo2", "space_group": "C2/m", "property": "optical response and colour of a metal", "method": {"name": "r²SCAN", "program": "dft", "known_error": "In our tests on 21 metals, its reflectance near 633 nm missed the measured one by 4 percentage points in the median, but by 19 to 28 in copper, TiN and AuAl₂, and in an earlier test by 38 in VN."}, "notes": ["The spectrum is that of independent particles, without local fields or spin–orbit coupling. The free electrons' damping isn't calculated, but taken as 0.1 eV. The transitions between bands are smeared by 0.1 eV, and their lifetimes, which would smooth peaks and dips, are left out.", "A reflectance is a flat surface's at normal incidence, and the colour is that of its mirror reflection in daylight. They and ε are means over polarisations. The film is free-standing and has that mean ε, and the sunlight is AM1.5G. The sphere is far smaller than the wavelength, and a value for a range is a mean over photon energy.", "The lowest plasmon is taken as the first energy at which ε₁ rises through zero with an ε₂ under 2, or under 5 if that zero is sharp. The strongest peak of energy loss can lie far higher. Over 8 eV ε₁ often grazes zero, so the plasmon can be many eV wide, and another zero could have counted. Its energy hasn't been tested against measurement."], "caution": "The crystal's structure or ground state is in some doubt; see the notes after the results.", "values": {"unscreened_plasma_energy_of_free_electrons_eV": 6.71, "least_unscreened_plasma_energy_over_polarisations_eV": 6.65, "polarisation_of_plasmon_and_onset": "none, as they are those of the mean ε", "lowest_plasmon_eV": 10.5, "interband_onset_eV": null, "reflectance_percent": {"450 nm": 54, "550 nm": 55, "633 nm": 58, "650 nm": 59}, "permittivity_at_633_nm": {"ε1": -1.5, "ε2": 25}, "interband_ε2": {"0.5 eV": 40, "0.75 eV": 44, "1 eV": 40, "1.25 eV": 34, "1.5 eV": 30, "2 eV": 24, "3 eV": 22, "5 eV": 20}, "plasmonic_quality_−ε1/ε2_at_633_nm": 0.06, "colour_CIELAB": {"L*": 79, "a*": 2, "b*": 2, "C*": 3}, "sunlight_absorbed_by_an_opaque_piece_percent": 36, "daylight_through_a_10_nm_film_percent": 19, "width_of_hyperbolic_range_eV": 0.0, "absorption_of_a_small_sphere_in_water_um2_per_um3": {"400 to 700 nm": 11, "700 to 1350 nm": 4.2}, "mean_interband_ε2_from_800_to_2500_nm": 37}, "structure": {"cell": {"a": 9.603, "b": 4.51, "c": 5.304, "beta": 96.07}, "sites": [["Ta", "4i", 0.4266, 0, 0.7181], ["W", "2a", 0, 0, 0], ["W", "4i", 0.2838, 0, 0.1482], ["Mo", "4i", 0.1413, 0, 0.5753]], "relaxed_in": "r²SCAN", "starting_structure": "a calculated one from the Alexandria database"}, "ground_state": {"method": "r²SCAN", "program": "dft", "energy_above_hull_meV_per_atom": 33, "magnetic_order": "none"}, "notes_on_the_results": {"notes": ["The free electrons' plasma energy is 6.71 eV (6.8 at 17° from a, 6.7 at 23° from c and 6.6 along b). The mean ε₁ first rises through zero at 2.16 eV, but with an ε₂ of 24 that is too damped to count as a plasmon. The lowest zero that is sharp, or has little loss, is the plasmon at 10.50 eV.", "Up to 8 eV, the mean ε₂ of the transitions between bands has a local peak of 21 at 5.2 eV. It is already over 1 at 0.3 eV, the lowest energy that is looked at, so no onset is given. A clear window, in which it stays under 1 just above the plasmon, is looked for only where the plasmon lies under 5 eV.", "At 633 nm, by axis, ε is −3.3 + 25i along b, −1.4 + 25i at 24° from c and 0.13 + 25i at 30° from a. Depending on the polarisation, the reflectance runs from 57 to 60%, a contrast of 2 points by the unrounded values.", "The absorption of a small sphere of it in water has no strong, clear peak between 0.5 and 5 eV, but rises to 25 μm² per μm³ by 5 eV. The sphere's plasmon needs ε₁ near −3.5 and a small ε₂.", "From 3.56 eV to 3.96 eV, ε₁ is negative for one polarisation and positive for another, and that is the widest of several such stretches. But to count as hyperbolic it has to be larger in size than ε₂ in both, and no such range is 0.05 eV wide. Within that stretch it comes nearest at 3.75 eV, where ε is −0.53 + 17i at 33° from c and 0.51 + 17i along b.", "The remaining notes are on the crystal's structure and ground state.", "Another structure of this formula, one from Alexandria in space group R-3m, lies 21 meV per atom below the crystal."]}, "run_times": {"this_property": ["r²SCAN single point with independent-particle optics (7 atoms, 560 k-points, 280-point k-mesh for the optics, 120 bands, k·p interpolation between the k-points): 3.8 min on 4 vCPUs (Intel Xeon)."]}}